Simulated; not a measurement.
{"formula": "TiNi9Sb2", "space_group": "P4/mmm", "property": "Mössbauer parameters", "of": {"nucleus": "121Sb"}, "method": {"name": "r²SCAN", "program": "dft", "known_error": "In our tests its isomer shifts missed 16 measured ones by 0.5 mm/s on average, and its quadrupole couplings missed 83 measured ones of various elements, three of them Sb's, by 10% in the median."}, "notes": ["The parameters are for atoms at rest. Velocities are for the γ ray of 37.13 keV. The coupling is eQVzz, for the ground level's tabulated quadrupole moment Q of −543 mb (Stone, IAEA, INDC(NDS)-0833, 2021).", "The isomer shift is against InSb, from the density at the nucleus by a straight line that is fitted to the measured shifts of 16 sites. In our tests that line put InSb itself at +0.47 mm/s, and not at zero. How well it ranks similar crystals hasn't been tested.", "Spin–orbit coupling is left out, which can move the gradients at and beside Sb. In our tests it moved some heavy elements' by next to nothing, and Bi's in Bi₂Se₃ by over half."], "structure": {"cell": {"a": 3.663, "c": 10.895}, "sites": [["Ti", "1a", 0, 0, 0], ["Ni", "1c", 0.5, 0.5, 0], ["Ni", "2e", 0, 0.5, 0.5], ["Ni", "2h", 0.5, 0.5, 0.3309], ["Ni", "4i", 0, 0.5, 0.1583], ["Sb", "2g", 0, 0, 0.3294]], "relaxed_in": "r²SCAN", "starting_structure": "a calculated one from the Alexandria database"}, "values": {"sites": {"Sb": {"isomer_shift_mm_per_s": 3.11, "quadrupole_coupling_mm_per_s": -1.11, "Vzz_1e21_V_per_m2": 2.54, "asymmetry": 0, "Vzz_axis": "along c"}}}, "ground_state": {"method": "r²SCAN", "program": "dft", "energy_above_hull_meV_per_atom": 31, "magnetic_order": "none"}, "notes_on_the_results": {"notes": ["By Löwdin's projections, Sb's valence shell holds 1.61 s and 3.65 p electrons, of which the p orbital along the axis of Vzz holds 1.21 electrons, and the two across it 1.22 each on average. These counts move charge from anions to cations, so they compare only between sites with like neighbours, and to about 0.03 electron. In our tests an imbalance of under 0.2 electron followed the gradient poorly. In a few test crystals an s electron was worth about −19 mm/s of shift, and a p electron +1."]}, "run_times": {"this_property": ["r²SCAN single point with electric field gradients (12 atoms, 1,296 k-points): 21 s on 16 vCPUs (AMD EPYC).", "r²SCAN single point with electric field gradients (12 atoms, 588 k-points): 38 s on 4 vCPUs (AMD EPYC).", "r²SCAN single point (12 atoms, 588 k-points): 52 s on 4 vCPUs (AMD EPYC).", "Together these used 12 vCPU-minutes."]}}